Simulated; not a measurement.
{"material": "Zn(0001) on Ga₂O₃(11−20) (corundum structure)", "family": "metal films on oxides and halides", "design": {"metal": "Zn(0001)", "substrate": "alpha-Ga2O3(11-20)"}, "interface": "Zn(0001) on Ga₂O₃(11−20) (corundum structure)", "metal_structure": "hcp", "model": "A clean film on a clean face, at 0 K. It is strained to a common cell with at least six of its atoms to a layer, and never to a smaller one or a multiple of that, even where the two lattices match, so it usually meets the face at many different sites. The work of adhesion is the work to part them, or twice the metal's surface energy if that is less. The contact angle follows from it by the Young–Dupré equation.", "method": "r²SCAN+rVV10 with PAW at 450 eV, in the DFT code. The learned potential PET-MAD searched for the face's reconstruction and the film's placing, and DFT relaxed the lowest that it found, with the ceramic's lower half held and the film's outer layers rigid. There is no dipole correction. Each material's crystal and surface energy, and an insulator's band edges, were calculated once beforehand, and aren't among this design's timed runs.", "check_against_measurements": {"summary": "The work of adhesion was compared with published wetting, mostly read at second hand (Harding 1970, Ogino 1973, Li 1992, Gladkikh 2015, and others). Nearly all is of liquid drops, whose works were divided by 0.78, the median ratio of the liquids' measured tensions to the calculated surface energies. On 46 pairs, changes were 0.73 J/m² off, against 0.84 for predicting none, but changes of substrate alone were no better than predicting none, and Fe, Co and Ni on silica came out about 1 J/m² too low. So the least change is supported only for a change of metal. A single contact angle, fitted to all pairs, does better, at 0.60. Pairs that reacted in the laboratory were left out, though some are allowed here, such as Ti on MgO. The angle was not scored, and the height and the barrier are unchecked. Three pairs that were found later, on Y₂O₃ and BaTiO₃, were missed by 0.4 to 0.6 J/m², and leave those figures nearly as they are. Only 16 of the listed crystals were compared, so the rest are unchecked, as are films of Sb, Bi and compounds.", "properties": {"work of adhesion": {"bar": "missed, with an error in a change of 0.73 J/m² where at most 0.45 was allowed, and 73% of signs right where 80% were needed", "least_change_taken_as_resolved": "0.8 J/m²"}}, "failed": {"a work of adhesion's change between two substrates": "an error in a change of 0.68 J/m², against a bar of 0.45 and 0.60 for predicting no change"}}, "warnings": ["A barrier below about 1 eV may be no barrier at all, since r²SCAN's Fermi level stops near its own conduction edge, which lies up to 0.8 eV below HSE06's."], "work_of_adhesion_J_per_m2": 0.61, "work_to_part_J_per_m2": 0.61, "work_to_part_before_sides_relax_J_per_m2": 0.85, "work_to_part_by_PET_MAD_J_per_m2": 0.55, "given_back_as_sides_relax_J_per_m2": {"film": 0.1, "ceramic": 0.15}, "contact_angle_degrees": 87, "metal_surface_energy_J_per_m2": 0.58, "ceramic_surface_energy_mean_of_both_faces_J_per_m2": 1.89, "first_layer_above_highest_ceramic_atom_angstrom": 2.33, "first_layer_to_nearest_ceramic_atom": {"Zn–O": {"least_angstrom": 2.06, "mean_angstrom": 2.85, "film_atoms": 19, "film_atoms_near_the_least": 7, "near_means_within_angstrom": 0.35}, "Zn–Ga": {"least_angstrom": 2.98, "mean_angstrom": 3.39, "film_atoms": 19, "film_atoms_near_the_least": 8, "near_means_within_angstrom": 0.35}}, "in_the_top_angstrom_of_a_cell_of_the_bare_face": "3 O and 4 Ga", "area_angstrom2": 115.5, "film_principal_strains": [0.0353, -0.0106], "angle_as_laid_between_film_shortest_in_plane_bond_and_face_shortest_repeat_degrees": 25.4, "k_mesh": [3, 2, 1], "electron_barrier_with_HSE06_edges_eV": 0.26, "ceramic_HSE06_gap_on_its_mesh_eV": 4.76, "barrier_range_over_the_middle_atoms_eV": 0.37, "barrier_definition": "The bulk's HSE06 conduction edge, lined up on the electrostatic potential at the slab's middle atoms, less the slab's r²SCAN+rVV10 Fermi level. The range is the span of those atoms' line-ups. That span is between single sites of a thin, relaxed slab, and isn't the mean's error. In 173 test designs the innermost atoms alone moved the mean by at most about 0.25 eV.", "bulk_HSE06_and_r2SCAN_edges_seconds_on_16_CPUs": 32, "structure_relaxed_by_PET_MAD": {"cell_angstrom": [[-7.752, -5.29, 0.0], [6.326, -10.579, 0.0], [0.0, 0.0, 30.173]], "elements": ["O", "O", "O", "O", "O", "O", "O", "O", "O", "Ga", "Ga", "Ga", "Ga", "Ga", "Ga", "Ga", "Ga", "Ga", "Ga", "Ga", "Ga", "O", "O", "O", "O", "O", "O", "O", "O", "O", "O", "O", "O", "O", "O", "O", "O", "O", "O", "Ga", "Ga", "Ga", "Ga", "Ga", "Ga", "Ga", "Ga", "Ga", "Ga", "Ga", "Ga", "O", "O", "O", "O", "O", "O", "O", "O", "O", "O", "O", "O", "O", "O", "O", "O", "O", "O", "Ga", "Ga", "Ga", "Ga", "Ga", "Ga", "Ga", "Ga", "Ga", "Ga", "Ga", "Ga", "O", "O", "O", "O", "O", "O", "O", "O", "O", "O", "O", "O", "O", "O", "O", "O", "O", "O", "Ga", "Ga", "Ga", "Ga", "Ga", "Ga", "Ga", "Ga", "Ga", "Ga", "Ga", "Ga", "O", "O", "O", "O", "O", "O", "O", "O", "O", "Zn", "Zn", "Zn", "Zn", "Zn", "Zn", "Zn", "Zn", "Zn", "Zn", "Zn", "Zn", "Zn", "Zn", "Zn", "Zn", "Zn", "Zn", "Zn", "Zn", "Zn", "Zn", "Zn", "Zn", "Zn", "Zn", "Zn", "Zn", "Zn", "Zn", "Zn", "Zn", "Zn", "Zn", "Zn", "Zn", "Zn", "Zn", "Zn", "Zn", "Zn", "Zn", "Zn", "Zn", "Zn", "Zn", "Zn", "Zn", "Zn", "Zn", "Zn", "Zn", "Zn", "Zn", "Zn", "Zn", "Zn", "Zn", "Zn", "Zn", "Zn", "Zn", "Zn", "Zn", "Zn", "Zn", "Zn", "Zn", "Zn", "Zn", "Zn", "Zn", "Zn", "Zn", "Zn", "Zn"], "positions_angstrom": [[-3.637, -10.457, 5.504], [-3.161, -5.167, 5.504], [3.64, -10.457, 5.504], [-5.114, -7.927, 5.604], [1.688, -13.217, 5.604], [2.163, -7.927, 5.604], [0.003, -1.722, 5.5], [-0.948, -12.301, 5.5], [-0.472, -7.012, 5.5], [-3.62, -8.813, 6.456], [-3.145, -3.524, 6.456], [3.656, -8.813, 6.456], [-1.587, -5.908, 6.34], [5.214, -11.198, 6.34], [-2.063, -11.198, 6.34], [-4.668, -6.184, 6.15], [2.133, -11.474, 6.15], [2.609, -6.184, 6.15], [0.796, -3.13, 6.355], [-0.155, -13.71, 6.355], [0.32, -8.42, 6.355], [-3.348, -7.06, 7.215], [3.453, -12.349, 7.215], [3.929, -7.06, 7.215], [-1.613, -9.216, 6.819], [-1.137, -3.926, 6.819], [-2.088, -14.505, 6.819], [1.485, -4.971, 6.999], [-5.792, -4.971, 6.999], [1.01, -10.26, 6.999], [1.454, -2.584, 8.026], [0.503, -13.163, 8.026], [0.979, -7.873, 8.026], [-1.228, -6.059, 8.222], [-0.752, -0.769, 8.222], [-1.704, -11.348, 8.222], [-3.837, -9.68, 8.183], [-3.361, -4.391, 8.183], [3.44, -9.68, 8.183], [-6.791, -6.37, 8.942], [0.01, -11.66, 8.942], [0.486, -6.37, 8.942], [2.167, -4.12, 8.854], [-5.109, -4.12, 8.854], [1.692, -9.41, 8.854], [-1.889, -9.426, 8.789], [-1.414, -4.136, 8.789], [5.388, -9.426, 8.789], [-3.128, -6.384, 8.963], [3.673, -11.674, 8.963], [-3.604, -11.674, 8.963], [-4.901, -6.093, 9.644], [1.901, -11.382, 9.644], [2.376, -6.093, 9.644], [0.311, -4.486, 9.644], [-0.64, -15.066, 9.644], [-0.165, -9.776, 9.644], [-2.533, -7.934, 9.865], [-2.057, -2.645, 9.865], [4.744, -7.934, 9.865], [-2.754, -10.605, 10.473], [-2.276, -5.308, 10.486], [4.524, -10.613, 10.493], [-5.169, -8.697, 10.721], [-4.682, -3.41, 10.738], [2.115, -8.694, 10.726], [0.565, -1.832, 10.763], [-0.382, -12.407, 10.758], [0.097, -7.107, 10.766], [-3.386, -9.045, 11.318], [-2.891, -3.75, 11.35], [3.896, -9.051, 11.332], [-1.678, -6.818, 11.465], [-1.181, -1.518, 11.509], [-2.142, -12.101, 11.47], [-5.347, -6.736, 11.416], [1.472, -12.037, 11.419], [1.953, -6.743, 11.418], [0.724, -3.759, 11.342], [-0.23, -14.33, 11.337], [0.248, -9.041, 11.339], [-3.625, -7.009, 12.152], [3.199, -12.316, 12.176], [3.673, -7.019, 12.168], [-1.47, -8.735, 12.079], [-0.979, -3.44, 12.121], [-1.954, -14.023, 12.077], [1.284, -5.21, 12.361], [-6.056, -5.224, 12.334], [0.779, -10.509, 12.334], [-6.055, -7.598, 13.498], [0.751, -12.892, 13.438], [1.22, -7.604, 13.428], [-1.395, -6.57, 13.442], [-0.909, -1.281, 13.536], [-1.851, -11.855, 13.467], [-3.583, -9.625, 13.134], [-3.083, -4.338, 13.198], [3.684, -9.633, 13.171], [-6.716, -5.82, 14.001], [0.024, -11.152, 13.933], [0.407, -5.911, 13.865], [-4.889, -8.771, 14.284], [-4.458, -3.504, 14.277], [2.348, -8.766, 14.3], [-1.878, -8.549, 13.917], [-1.346, -3.257, 13.982], [-2.338, -13.84, 13.908], [-3.414, -6.121, 13.84], [3.435, -11.409, 13.848], [-3.806, -11.396, 13.837], [-4.901, -5.273, 14.763], [1.922, -10.569, 14.787], [2.562, -5.256, 14.877], [-0.254, -4.46, 14.851], [-1.232, -14.914, 14.863], [-0.779, -9.688, 14.823], [-3.348, -7.736, 14.858], [-2.91, -2.452, 14.911], [3.929, -7.754, 14.868], [-2.133, -18.44, 17.764], [-0.369, -16.562, 17.735], [1.309, -14.542, 17.665], [-4.642, -18.022, 17.083], [-1.388, -20.811, 16.886], [0.455, -19.056, 17.695], [2.22, -17.116, 17.557], [-3.852, -20.447, 17.754], [-0.34, -23.54, 17.366], [1.275, -21.443, 16.968], [3.118, -19.648, 17.655], [-2.877, -22.912, 17.582], [0.596, -26.08, 16.972], [2.38, -24.09, 17.104], [4.003, -22.126, 17.605], [5.674, -20.176, 16.871], [3.206, -26.535, 17.653], [5.111, -24.825, 16.862], [6.577, -22.708, 17.508], [-2.313, -20.009, 19.966], [-0.641, -18.03, 20.028], [1.058, -16.041, 19.982], [-4.999, -19.369, 20.004], [-1.341, -22.496, 19.907], [0.334, -20.575, 19.974], [2.003, -18.587, 19.964], [3.735, -16.658, 20.001], [-0.438, -24.956, 19.932], [1.275, -22.987, 19.392], [2.949, -21.104, 20.046], [4.696, -19.158, 19.873], [0.449, -27.423, 19.546], [2.104, -25.483, 20.004], [3.838, -23.58, 19.904], [5.584, -21.614, 19.887], [-3.322, -17.426, 20.011], [-1.603, -15.458, 19.904], [6.459, -24.09, 19.983], [-2.046, -18.5, 22.302], [-0.339, -16.552, 22.302], [1.368, -14.603, 22.302], [-4.677, -17.944, 22.302], [-1.122, -21.006, 22.302], [0.585, -19.057, 22.302], [2.292, -17.108, 22.302], [-3.753, -20.449, 22.302], [-0.199, -23.512, 22.302], [1.509, -21.563, 22.302], [3.216, -19.614, 22.302], [-2.83, -22.955, 22.302], [0.725, -26.017, 22.302], [2.432, -24.068, 22.302], [4.139, -22.12, 22.302], [5.847, -20.171, 22.302], [3.356, -26.574, 22.302], [5.063, -24.625, 22.302], [6.77, -22.676, 22.302], [-2.307, -19.985, 24.673], [-0.6, -18.036, 24.673], [1.107, -16.087, 24.673], [-4.938, -19.428, 24.673], [-1.384, -22.491, 24.673], [0.324, -20.542, 24.673], [2.031, -18.593, 24.673], [3.738, -16.644, 24.673], [-0.46, -24.996, 24.673], [1.247, -23.048, 24.673], [2.955, -21.099, 24.673], [4.662, -19.15, 24.673], [0.464, -27.502, 24.673], [2.171, -25.553, 24.673], [3.878, -23.604, 24.673], [5.585, -21.656, 24.673], [-3.231, -17.48, 24.673], [-1.524, -15.531, 24.673], [6.509, -24.161, 24.673]]}, "structure_relaxed_by_DFT": {"cell_angstrom": [[-7.752, -5.29, 0.0], [6.326, -10.579, 0.0], [0.0, 0.0, 30.173]], "elements": ["O", "O", "O", "O", "O", "O", "O", "O", "O", "Ga", "Ga", "Ga", "Ga", "Ga", "Ga", "Ga", "Ga", "Ga", "Ga", "Ga", "Ga", "O", "O", "O", "O", "O", "O", "O", "O", "O", "O", "O", "O", "O", "O", "O", "O", "O", "O", "Ga", "Ga", "Ga", "Ga", "Ga", "Ga", "Ga", "Ga", "Ga", "Ga", "Ga", "Ga", "O", "O", "O", "O", "O", "O", "O", "O", "O", "O", "O", "O", "O", "O", "O", "O", "O", "O", "Ga", "Ga", "Ga", "Ga", "Ga", "Ga", "Ga", "Ga", "Ga", "Ga", "Ga", "Ga", "O", "O", "O", "O", "O", "O", "O", "O", "O", "O", "O", "O", "O", "O", "O", "O", "O", "O", "Ga", "Ga", "Ga", "Ga", "Ga", "Ga", "Ga", "Ga", "Ga", "Ga", "Ga", "Ga", "O", "O", "O", "O", "O", "O", "O", "O", "O", "Zn", "Zn", "Zn", "Zn", "Zn", "Zn", "Zn", "Zn", "Zn", "Zn", "Zn", "Zn", "Zn", "Zn", "Zn", "Zn", "Zn", "Zn", "Zn", "Zn", "Zn", "Zn", "Zn", "Zn", "Zn", "Zn", "Zn", "Zn", "Zn", "Zn", "Zn", "Zn", "Zn", "Zn", "Zn", "Zn", "Zn", "Zn", "Zn", "Zn", "Zn", "Zn", "Zn", "Zn", "Zn", "Zn", "Zn", "Zn", "Zn", "Zn", "Zn", "Zn", "Zn", "Zn", "Zn", "Zn", "Zn", "Zn", "Zn", "Zn", "Zn", "Zn", "Zn", "Zn", "Zn", "Zn", "Zn", "Zn", "Zn", "Zn", "Zn", "Zn", "Zn", "Zn", "Zn", "Zn"], "positions_angstrom": [[-3.637, -10.457, 5.504], [-3.161, -5.167, 5.504], [3.64, -10.457, 5.504], [-5.114, -7.927, 5.604], [1.688, -13.217, 5.604], [2.163, -7.927, 5.604], [0.003, -1.722, 5.5], [-0.948, -12.301, 5.5], [-0.472, -7.012, 5.5], [-3.62, -8.813, 6.456], [-3.145, -3.524, 6.456], [3.656, -8.813, 6.456], [-1.587, -5.908, 6.34], [5.214, -11.198, 6.34], [-2.063, -11.198, 6.34], [-4.668, -6.184, 6.15], [2.133, -11.474, 6.15], [2.609, -6.184, 6.15], [0.796, -3.13, 6.355], [-0.155, -13.71, 6.355], [0.32, -8.42, 6.355], [-3.348, -7.06, 7.215], [3.453, -12.349, 7.215], [3.929, -7.06, 7.215], [-1.613, -9.216, 6.819], [-1.137, -3.926, 6.819], [-2.088, -14.505, 6.819], [1.485, -4.971, 6.999], [-5.792, -4.971, 6.999], [1.01, -10.26, 6.999], [1.454, -2.584, 8.026], [0.503, -13.163, 8.026], [0.979, -7.873, 8.026], [-1.228, -6.059, 8.222], [-0.752, -0.769, 8.222], [-1.704, -11.348, 8.222], [-3.837, -9.68, 8.183], [-3.361, -4.391, 8.183], [3.44, -9.68, 8.183], [-6.791, -6.37, 8.942], [0.01, -11.66, 8.942], [0.486, -6.37, 8.942], [2.167, -4.12, 8.854], [-5.109, -4.12, 8.854], [1.692, -9.41, 8.854], [-1.889, -9.426, 8.789], [-1.414, -4.136, 8.789], [5.388, -9.426, 8.789], [-3.128, -6.384, 8.963], [3.673, -11.674, 8.963], [-3.604, -11.674, 8.963], [-4.901, -6.093, 9.644], [1.901, -11.382, 9.644], [2.376, -6.093, 9.644], [0.311, -4.486, 9.644], [-0.64, -15.066, 9.644], [-0.165, -9.776, 9.644], [-2.533, -7.934, 9.865], [-2.057, -2.645, 9.865], [4.744, -7.934, 9.865], [-2.749, -10.59, 10.439], [-2.269, -5.298, 10.452], [4.526, -10.596, 10.457], [-5.162, -8.702, 10.684], [-4.675, -3.418, 10.696], [2.119, -8.704, 10.685], [0.556, -1.84, 10.714], [-0.388, -12.42, 10.706], [0.088, -7.12, 10.713], [-3.382, -9.037, 11.325], [-2.89, -3.745, 11.35], [3.89, -9.043, 11.344], [-1.652, -6.796, 11.472], [-1.165, -1.497, 11.505], [-2.121, -12.084, 11.464], [-5.355, -6.762, 11.438], [1.466, -12.061, 11.431], [1.942, -6.768, 11.434], [0.729, -3.744, 11.358], [-0.221, -14.316, 11.355], [0.256, -9.029, 11.356], [-3.598, -6.998, 12.1], [3.22, -12.298, 12.12], [3.696, -7.012, 12.106], [-1.478, -8.724, 12.051], [-0.992, -3.427, 12.088], [-1.961, -14.016, 12.042], [1.247, -5.231, 12.293], [-6.086, -5.24, 12.281], [0.744, -10.533, 12.271], [-6.043, -7.643, 13.313], [0.765, -12.946, 13.279], [1.24, -7.648, 13.27], [-1.366, -6.562, 13.423], [-0.881, -1.26, 13.476], [-1.825, -11.832, 13.408], [-3.602, -9.625, 13.12], [-3.101, -4.335, 13.168], [3.672, -9.618, 13.168], [-6.738, -5.842, 13.949], [0.046, -11.172, 13.898], [0.52, -5.914, 13.886], [-4.941, -8.782, 14.293], [-4.492, -3.502, 14.302], [2.279, -8.751, 14.389], [-1.857, -8.531, 13.899], [-1.357, -3.274, 13.956], [-2.37, -13.863, 13.873], [-3.38, -6.118, 13.796], [3.435, -11.396, 13.808], [-3.791, -11.399, 13.787], [-4.921, -5.326, 14.658], [1.877, -10.627, 14.67], [2.448, -5.329, 14.718], [-0.216, -4.437, 14.774], [-1.197, -14.89, 14.774], [-0.724, -9.662, 14.743], [-3.359, -7.741, 14.783], [-2.896, -2.443, 14.82], [3.946, -7.729, 14.793], [-2.131, -18.471, 17.407], [-0.396, -16.594, 17.363], [1.313, -14.608, 17.276], [-4.693, -17.998, 17.019], [-1.32, -20.902, 16.821], [0.492, -19.035, 17.269], [2.234, -17.131, 17.236], [-3.841, -20.484, 17.386], [-0.291, -23.514, 17.031], [1.355, -21.504, 16.918], [3.155, -19.662, 17.329], [-2.879, -22.963, 17.299], [0.645, -26.078, 16.974], [2.401, -24.085, 17.047], [4.071, -22.153, 17.288], [5.727, -20.187, 16.796], [3.255, -26.574, 17.341], [5.075, -24.765, 16.795], [6.664, -22.727, 17.218], [-2.365, -20.033, 19.57], [-0.671, -18.07, 19.611], [1.034, -16.096, 19.568], [-5.028, -19.423, 19.56], [-1.432, -22.524, 19.537], [0.246, -20.594, 19.463], [1.954, -18.63, 19.554], [3.676, -16.688, 19.601], [-0.547, -25.017, 19.382], [1.168, -23.054, 19.344], [2.871, -21.138, 19.589], [4.612, -19.194, 19.551], [0.381, -27.511, 19.459], [2.05, -25.535, 19.537], [3.788, -23.636, 19.508], [5.509, -21.669, 19.527], [-3.34, -17.481, 19.596], [-1.626, -15.521, 19.544], [6.403, -24.166, 19.529], [-2.12, -18.519, 21.832], [-0.412, -16.57, 21.832], [1.295, -14.621, 21.832], [-4.751, -17.962, 21.832], [-1.196, -21.024, 21.832], [0.511, -19.076, 21.832], [2.218, -17.127, 21.832], [-3.827, -20.468, 21.832], [-0.272, -23.53, 21.832], [1.435, -21.581, 21.832], [3.142, -19.632, 21.832], [-2.903, -22.973, 21.832], [0.651, -26.036, 21.832], [2.358, -24.087, 21.832], [4.066, -22.138, 21.832], [5.773, -20.189, 21.832], [3.282, -26.592, 21.832], [4.989, -24.644, 21.832], [6.697, -22.695, 21.832], [-2.381, -20.004, 24.202], [-0.674, -18.055, 24.202], [1.034, -16.106, 24.202], [-5.012, -19.447, 24.202], [-1.457, -22.509, 24.202], [0.25, -20.56, 24.202], [1.957, -18.612, 24.202], [3.664, -16.663, 24.202], [-0.534, -25.015, 24.202], [1.174, -23.066, 24.202], [2.881, -21.117, 24.202], [4.588, -19.168, 24.202], [0.39, -27.52, 24.202], [2.097, -25.572, 24.202], [3.804, -23.623, 24.202], [5.512, -21.674, 24.202], [-3.305, -17.498, 24.202], [-1.597, -15.549, 24.202], [6.435, -24.18, 24.202]]}, "run_times": ["search of a film's placings with PET-MAD (196 atoms): 278 s on 16 vCPUs (Intel Xeon).", "r²SCAN+rVV10 relaxation of a slab, 5 runs (76 to 196 atoms): 107 to 1,625 s each on 16 vCPUs (Intel Xeon).", "r²SCAN+rVV10 levels of a slab (196 atoms): 287 s on 16 vCPUs (Intel Xeon)."]}